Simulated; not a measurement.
{"formula": "Sr2GeO4", "space_group": "P2_1/c", "property": "elastic stiffness", "method": {"name": "r²SCAN, from the stresses under strains of about 1% with the atoms relaxed, at 0 K", "program": "dft", "known_error": "In our tests of r²SCAN on semiconductors and insulators without moments, the bulk modulus was typically 6% from the measured one (167 crystals), and the shear modulus 4%, mostly too high (57)."}, "notes": ["The constants are the independent ones, in Voigt's notation, with x along a and y in the plane of a and b.", "The first three moduli are a polycrystal's, as Hill's means of Reuss's and Voigt's bounds, and they give the sound speeds and the Debye temperature. The hydrostatic bulk modulus is a single crystal's, in the limit of zero pressure. The minimum conductivity is Cahill's estimate of what vibrations alone would carry in the same solid fully disordered, at high temperature, and isn't the crystal's.", "An elastically stable crystal can still have unstable vibrations.", "The remaining notes are on the crystal's structure and ground state.", "The gap in r²SCAN is typically 20 to 30% too narrow, by our tests."], "structure": {"cell": {"a": 5.844, "b": 7.218, "c": 11.096, "beta": 116.92}, "sites": [["Sr", "4e", 0.0193, 0.0028, 0.3002], ["Sr", "4e", 0.2994, 0.6535, 0.571], ["Ge", "4e", 0.347, 0.217, 0.5821], ["O", "4e", 0.1437, 0.1693, 0.138], ["O", "4e", 0.2653, 0.1709, 0.9253], ["O", "4e", 0.2753, 0.5176, 0.061], ["O", "4e", 0.3269, 0.7472, 0.3081]], "relaxed_in": "r²SCAN", "starting_structure": "a calculated one from the Materials Project"}, "values": {"bulk_modulus_GPa": 87.7, "shear_modulus_GPa": 43.2, "young_modulus_GPa": 111, "poisson_ratio": 0.29, "elastically_stable": true, "elastic_constants_GPa": {"C11": 143, "C12": 47.2, "C13": 58.6, "C22": 186, "C23": 53.4, "C33": 145, "C44": 40.0, "C55": 32.9, "C66": 45.1, "C15": -4.0, "C25": -1.7, "C35": 7.0, "C46": -6.3}, "density_g_per_cm3": 4.96, "hydrostatic_bulk_modulus_GPa": 87.4, "bulk_modulus_bounds_GPa": [87.4, 88.1], "shear_modulus_bounds_GPa": [41.8, 44.6], "universal_anisotropy_index": 0.34, "bulk_over_shear_modulus": 2.03, "young_moduli_along_x_y_z_GPa": [114, 161, 112], "linear_compressibilities_along_x_y_z_per_TPa": [4.32, 3.13, 4.0], "longitudinal_sound_speed_km_per_s": 5.41, "transverse_sound_speed_km_per_s": 2.95, "mean_sound_speed_km_per_s": 3.29, "debye_temperature_K": 398, "minimum_lattice_thermal_conductivity_W_per_m_K": 1.0}, "ground_state": {"method": "r²SCAN", "program": "dft", "energy_above_hull_meV_per_atom": 0, "magnetic_order": "none"}, "run_times": {"this_property": ["r²SCAN relaxation in a fixed cell for the elastic constants, 9 runs (28 atoms, 48 k-points): from 28 s (1 step) to 2.2 min (6 steps) on 16 vCPUs, summing to 9.9 min."]}}